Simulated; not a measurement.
{"formula": "ZnO", "space_group": "P6_3mc", "property": "the optical frequencies, with the atoms that move in each", "method": {"name": "lattice dynamics at Γ, starting from the crystal as relaxed in RPBE", "program": "our DFT code", "run_in": "RPBE", "as_run": ["Our DFT code calculated the vibrations at Γ by perturbation theory in RPBE, for the relaxed crystal."], "in_general": "The harmonic frequencies at the zone centre of the primitive cell are calculated in the ground state's own method and magnetic order, for a metal or an insulator. They leave out the longitudinal shift, anharmonicity and the rest of the zone, so they can't show that a crystal is stable. Against 15 or more crystals' measurements, r²SCAN's and HSE06's highest frequency was typically 2 or 3% off, more if soft. Our DFT code gives the force constants, or VASP the forces on displaced atoms, from which our own scripts take them. The scripts impose the crystal's symmetry and the acoustic sum rule, and find the modes."}, "notes": ["Our DFT code calculated the vibrations at Γ by perturbation theory in RPBE, for the relaxed crystal."], "structure": {"cell": {"a": 3.318, "c": 5.353}, "sites": [["Zn", "2b", "1/3", "2/3", 0], ["O", "2b", "1/3", "2/3", 0.3793]], "relaxed_in": "RPBE", "starting_structure": "a measured one from the Crystallography Open Database"}, "values": {"lowest_optical_vibration_at_Γ_in_cm⁻¹": 91, "highest_vibration_at_Γ_without_the_longitudinal_shift_in_cm⁻¹": 492}, "notes_on_the_results": {"notes": ["Optical vibrations at Γ in cm⁻¹, each with the element that has the largest share of its kinetic energy: 91 (×2, 87% Zn), 238 (99% Zn), 325 (80% O), 346 (×2, 80% O), 375 (×2, 87% O), 492 (99% O). In a polar crystal these are the transverse frequencies.", "Each element's frequency in cm⁻¹, if one of its atoms moved in every primitive cell, all in step, with the other atoms held, as a root mean square over sites and directions: Zn 172 and O 357. That leaves out the forces between an atom and its own copies, the nearest 3.3 Å away, so an atom that moved alone could be far faster. The root mean square of all the frequencies at Γ, with the three acoustic ones as zero, is 280 cm⁻¹."]}, "run_times": {"this_calculation": ["Our DFT code, RPBE DFPT Γ-point phonons with their ground state (4 atoms, 600 k-points): 75 s on 4 vCPUs (Intel Xeon)."]}}